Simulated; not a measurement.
{"formula": "Au5Zn4In", "space_group": "P4/mmm", "property": "Bader charges", "method": {"name": "r²SCAN, with Bader's analysis of the density", "program": "our DFT code", "known_error": "In our tests on over 100 crystals, our DFT code's and VASP's mean charges of an element differed by 0.01 e in the median, and by about 0.3 e at most, in perchlorates, where our DFT code's match a calculation with all the electrons."}, "notes": ["A Bader charge is not an oxidation state: in a salt it's usually smaller, and in an alloy it also counts how the atoms share the space.", "Our own script averages the atoms' charges, and gives any maximum of the density on a bond between two like atoms of a non-metal or metalloid to those atoms.", "Electrons between the atoms, as in an electride, count as an atom's unless the density has a maximum there.", "The values leave out spin–orbit coupling."], "structure": {"cell": {"a": 3.227, "c": 15.867}, "sites": [["Au", "1a", 0, 0, 0], ["Au", "2g", 0, 0, 0.19], ["Au", "2g", 0, 0, 0.3782], ["Zn", "2h", 0.5, 0.5, 0.0948], ["Zn", "2h", 0.5, 0.5, 0.284], ["In", "1d", 0.5, 0.5, 0.5]], "relaxed_in": "r²SCAN", "starting_structure": "a calculated one from the Alexandria database"}, "values": {"mean_charges_e": {"Au": -0.63, "Zn": 0.63, "In": 0.62}, "mean_basin_volumes_Å3": {"Au": 20.4, "Zn": 11.4, "In": 17.7}}, "ground_state": {"method": "r²SCAN", "program": "our DFT code", "energy_above_hull_meV_per_atom": 45, "magnetic_order": "none"}, "run_times": {"this_property": ["Our DFT code, r²SCAN single point with Bader charges (10 atoms, 512 k-points): 28 s on 4 vCPUs (AMD EPYC)."]}}